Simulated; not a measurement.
{"property": "formation energy and charge levels of a defect in a 2D semiconductor or insulator", "host": "monolayer h-BN (honeycomb)", "formula": "BN", "defect": "a vacancy on a site of B beside a vacancy on a site of N", "symbol": "v_B–v_N", "series": ["Atoms on a site of B, beside a vacancy on a site of N, in monolayer h-BN, with what is put in changing", "Monolayers with a vacancy on the site of a cation beside a vacancy on the site of an anion, with the host changing"], "method": "Plane-wave PAW DFT in our DFT code, on a free-standing monolayer that repeats only in its plane, with no symmetry and no vibrations. r²SCAN+rVV10 made 78 rough relaxations in a cell of 50 sites at one k-point, from different sites, remade bonds, random moves and net spins, and from the lowest neutral shapes among 120 relaxations in the learned potential PET-MAD and in another. r²SCAN+rVV10 relaxed the lowest few at each charge in the main cell of 162 sites at Γ, and HSE06, which has no dispersion here, relaxed the lowest few of those, and each charge's shape at the next. r²SCAN+rVV10 also tried HSE06's lowest. rev-vdW-DF2 relaxed only r²SCAN+rVV10's lowest, or failing that HSE06's. Each of these three functionals has its own lattice, which is held. Forces were brought under 0.025 eV/Å. The charges from −2 to +2 were tried. The screened hybrid is a single point on HSE06's structure. It is r²SCAN with a share of exact exchange that follows the sheet's calculated screening, from 18% at short range to 100% at long range. Spin–orbit coupling is only in the values that name it, which are single points with any moment along the normal. Each listed charge's lowest state in the main cell was tested by our DFT code's search for lower electronic states. A charged cell is corrected to a lone defect by our own form of the dielectric-slab correction (after Komsa and others, Phys. Rev. X 4, 031044), with r²SCAN+rVV10's static polarisabilities and the far atoms' potentials.", "lab_check_and_known_error": "This kind missed its lab check for levels, sites and ionisation energies, and passed it for the type of doping. The levels were measured by tunnelling in Mo and W dichalcogenides on substrates, while these sheets are free, and are themselves uncertain by 0.1 to 0.35 eV. With spin–orbit shifts added, HSE06's one-electron levels missed 21 measured depths by 0.30 eV on average (14% of the gap, against a mark of 10%), mostly by being shallower, and ordered 87% of clearly different pairs rightly. Its charge transition levels missed 12 by 0.29 eV (15%), the screened hybrid's by 0.27 (14%), and both ordered only 55% rightly. HSE06 had the measured type of doping in 24 of 26 cases, and the site, shape or spin in 10 of 14, some of them measured on thicker crystals, and two hosts' ionisation energies missed by 3% on average. Before doubtful measurements were set aside those were 25 of 29, 10 of 15 and, for three hosts, 6%. No formation energy was checked against a measurement. In r²SCAN+rVV10, and mostly in Mo and W dichalcogenides, a cell about twice as large moved formation energies and levels by 0.02 eV on average (under 1% of the mean energy or gap), though a shallow carrier's can move by 0.2. In that functional VASP repeated 49 formation energies to 0.02 eV on average (0.7% of their mean size), and 99 levels to under 0.01 eV (0.3% of the gap). In 59 cases from across this kind, a search with three times the starts found an HSE06 state that was over 0.1 eV lower (4% of a typical gap) at 10 of 195 charges, by up to 0.85 eV, though at none in a Mo or W dichalcogenide.", "definitions": "A defect counts as named while its guests stay near their sites and no other atom leaves its own by most of a bond. Other defects of the same atoms, such as swaps, weren't searched in full. Charge transition levels are thermodynamic, between the lowest shapes and spins found at each charge, and include the weakly screened energy of charging a sheet in vacuum. Of the band gaps, only the screened hybrid's and G₀W₀'s have that energy too, so a level just beyond another method's edge (a negative depth) can be inside a free sheet's gap. The screened hybrid's depths can be a few tenths of an eV too large, as its gap is mostly wider than G₀W₀'s and lacks spin–orbit coupling. A substrate or a dielectric would narrow the gap, and make donors and acceptors shallower. A carrier spreads over the cell if its mean weight on the outer half of the atoms is over 60% of that on all. A charge that is only such a carrier isn't counted, and a method that doesn't hold a charge has no value for its levels. A defect that is positive at mid-gap acts as a donor, and one that is negative as an acceptor, while a neutral one may still be a deep trap. There two charges are given where a level lies within 0.1 eV, and a neutral defect's spread carrier counts as given up. The screening length is 2π times the in-plane polarisability. One-electron levels are Kohn–Sham eigenvalues above that method's valence band, aligned by the far atoms with no charge correction. They're among the ten bands on either side of the last filled one, less those that spread over the cell. Without spin or spin–orbit coupling each holds two electrons. HSE06's solid reservoirs have r²SCAN+rVV10's cells, which are scaled to its own minimum unless they hold layers, chains or molecules. In a limit that is rich in one of the host's elements, the monolayer sets the other's, and no further compound is considered. A method in which the monolayer is unstable against its elements has no such limits. Heights count from the bent sheet, and nearest atoms are in Å from the defect's middle, with z along the normal. Moments are Hirshfeld's. A small v is a vacancy.", "notes": ["The bottom of this sheet's conduction band is a weakly bound state near the vacuum level, so depths from it are less sure.", "v_B–v_N(+1) is counted, in r²SCAN+rVV10 and the runs that start from it, with another shape. There: A site of B is empty, and around it N–N is 2.64 Å, against 2.50 Å in the perfect sheet. A site of N is empty, and around it B–B is 2.63 Å, against 2.50 Å in the perfect sheet. The two sites are 1.44 Å apart. The sheet bends by 0.1 Å across the cell.", "v_B–v_N(-2) fits the model of its charge poorly, so its correction is less sure.", "At the charge +2, HSE06 didn't hold a further hole at the defect.", "In the screened hybrid the charge -2 is stable over less than 0.15 eV, which is within the method's error."], "host_values": {"lattice_constants_Å": {"HSE06": [2.495], "r²SCAN+rVV10": [2.499], "rev-vdW-DF2": [2.509]}, "bonds_in_HSE06_Å": {"B–N": [1.44]}, "band_gap_eV": {"HSE06": 5.67, "screened hybrid": 7.72, "r²SCAN+rVV10": 5.21, "rev-vdW-DF2": 4.36, "r²SCAN+rVV10 with spin–orbit coupling": 5.21, "G₀W₀ from r²SCAN, on HSE06's structure": 7.34}, "valence_band_from_the_vacuum_eV": {"HSE06": -6.57, "screened hybrid": -7.85, "r²SCAN+rVV10": -6.04, "rev-vdW-DF2": -5.97, "r²SCAN+rVV10 with spin–orbit coupling": -6.04}, "static_screening_length_in_r²SCAN+rVV10_Å": 8.6, "formation_energy_eV_per_formula_unit": {"HSE06": -2.67, "r²SCAN+rVV10": -2.69, "rev-vdW-DF2": -2.55}}, "formation_energy_when_neutral_eV": {"from α-B and N₂ gas": {"HSE06": 11.81, "r²SCAN+rVV10": 11.82, "rev-vdW-DF2": 11.22}, "B-rich": {"HSE06": 9.14, "r²SCAN+rVV10": 9.13, "rev-vdW-DF2": 8.68}, "N-rich": {"HSE06": 9.14, "r²SCAN+rVV10": 9.13, "rev-vdW-DF2": 8.68}}, "energy_to_part_it_into_its_two_neutral_defects_eV": {"HSE06": 6.72, "r²SCAN+rVV10": 6.19, "rev-vdW-DF2": 6.49}, "charge_with_the_Fermi_level_at_mid_gap": {"HSE06": "0", "screened hybrid": "0", "r²SCAN+rVV10": "-1", "rev-vdW-DF2": "0 or -1"}, "charges_stable_within_the_gap": {"HSE06": [0, -1], "screened hybrid": [1, 0, -1, -2]}, "charge_transition_levels": [{"transition": "(+1/0)", "caution": "Some of these results are doubtful; see the notes after them.", "from_the_vacuum_eV": {"HSE06": -6.81, "screened hybrid": -6.92, "r²SCAN+rVV10": -6.82, "rev-vdW-DF2": -7.18, "r²SCAN+rVV10 with spin–orbit coupling": -6.83}, "above_the_valence_band_eV": {"HSE06": -0.24, "screened hybrid": 0.92, "r²SCAN+rVV10": -0.78, "rev-vdW-DF2": -1.21, "r²SCAN+rVV10 with spin–orbit coupling": -0.78}, "below_the_conduction_band_eV": {"HSE06": 5.91, "screened hybrid": 6.8, "r²SCAN+rVV10": 5.99, "rev-vdW-DF2": 5.57, "r²SCAN+rVV10 with spin–orbit coupling": 5.99}, "notes_on_the_results": {"caution": ["At the charge +1, r²SCAN+rVV10 has another shape or spin than HSE06, and rev-vdW-DF2 starts from that. At the charge +1 the carrier is lower when spread over the cell in r²SCAN+rVV10, where a higher state that holds it is counted."]}}, {"transition": "(0/-1)", "from_the_vacuum_eV": {"HSE06": -3.52, "screened hybrid": -3.77, "r²SCAN+rVV10": -3.73, "rev-vdW-DF2": -3.79, "r²SCAN+rVV10 with spin–orbit coupling": -3.73}, "above_the_valence_band_eV": {"HSE06": 3.05, "screened hybrid": 4.08, "r²SCAN+rVV10": 2.32, "rev-vdW-DF2": 2.18, "r²SCAN+rVV10 with spin–orbit coupling": 2.32}, "below_the_conduction_band_eV": {"HSE06": 2.62, "screened hybrid": 3.64, "r²SCAN+rVV10": 2.89, "rev-vdW-DF2": 2.18, "r²SCAN+rVV10 with spin–orbit coupling": 2.89}}, {"transition": "(-1/-2)", "from_the_vacuum_eV": {"HSE06": -0.23, "screened hybrid": -0.23, "r²SCAN+rVV10": -0.19, "rev-vdW-DF2": -0.48, "r²SCAN+rVV10 with spin–orbit coupling": -0.19}, "above_the_valence_band_eV": {"HSE06": 6.33, "screened hybrid": 7.62, "r²SCAN+rVV10": 5.85, "rev-vdW-DF2": 5.49, "r²SCAN+rVV10 with spin–orbit coupling": 5.85}, "below_the_conduction_band_eV": {"HSE06": -0.67, "screened hybrid": 0.1, "r²SCAN+rVV10": -0.65, "rev-vdW-DF2": -1.13, "r²SCAN+rVV10 with spin–orbit coupling": -0.65}}], "agreement_of_the_methods": "HSE06, r²SCAN+rVV10 and rev-vdW-DF2 agree on the sign of the formation energy from the elements, and span 0.60 eV, or 5% of the largest. HSE06, screened hybrid, r²SCAN+rVV10 and rev-vdW-DF2 disagree on its charge at mid-gap, though a level lies close to there. From the vacuum, the 4 functionals' (+1/0) levels span 0.37 eV, or 7% of HSE06's gap. From the vacuum, the 4 functionals' (0/-1) levels span 0.27 eV, or 5% of HSE06's gap. From the vacuum, the 4 functionals' (-1/-2) levels span 0.29 eV, or 5% of HSE06's gap.", "states": [{"charge": 1, "method": "HSE06", "net_spin_μB": 1, "structure": "A site of B is empty, and around it N–N is 1.44 Å, against 2.50 Å in the perfect sheet. A site of N is empty, and around it B–B is 1.89 Å, against 2.50 Å in the perfect sheet. The two sites are 1.44 Å apart. Of the host's atoms, these have drawn together: B–B from 2.50 to 1.89 Å and N–N from 2.50 to 1.44 Å. The sheet bends by 0.3 Å across the cell.", "largest_moments_μB": ["N 0.36", "N 0.36"], "one_electron_levels_in_the_gap_eV": {"HSE06": ["4.30: up, empty, 81% on B, 19% on N", "5.29: up, empty, 57% on N, 43% on B", "5.46: up, empty, 70% on B, 30% on N", "5.63: up, empty, 75% on B, 25% on N", "0.97: down, empty, 77% on N, 23% on B", "4.30: down, empty, 81% on B, 19% on N", "5.53: down, empty, 71% on B, 29% on N", "5.59: down, empty, 54% on N, 46% on B"], "r²SCAN+rVV10 with spin–orbit coupling": ["0.91: empty", "1.01: empty", "1.34: empty", "3.34: empty", "3.43: empty", "3.80: empty", "4.80: empty", "4.90: empty", "4.95 (×2): empty", "5.03 (×3): empty"]}, "charge_correction_eV": 0.84, "nearest_atoms": ["N 0.72 -1.56 0.07", "N -0.72 -1.56 0.07", "B -0.95 1.56 -0.05", "B 0.95 1.56 -0.06", "B 2.16 -0.68 0.00", "B -2.16 -0.68 0.00", "N 2.18 0.74 -0.04", "N -2.18 0.74 -0.03", "N -1.20 2.96 -0.07", "N 1.20 2.96 -0.08", "B -1.14 -3.01 0.22", "B 1.13 -3.01 0.23"], "next_states_found": [{"higher_by_eV": {"HSE06": 0.42}, "net_spin_μB": 1, "structure": "A site of B is empty, and around it N–N is 2.66 Å, against 2.50 Å in the perfect sheet. A site of N is empty, and around it B–B is 2.63 Å, against 2.50 Å in the perfect sheet. The two sites are 1.44 Å apart. Its moments are opposed (a broken-symmetry state), so this isn't a true gap between multiplets."}]}, {"charge": 0, "method": "HSE06", "net_spin_μB": 0, "structure": "A site of B is empty, and around it N–N is 1.65 Å, against 2.50 Å in the perfect sheet. A site of N is empty, and around it B–B is 1.90 Å, against 2.50 Å in the perfect sheet. The two sites are 1.44 Å apart. Of the host's atoms, these have drawn together: B–B from 2.50 to 1.90 Å.", "one_electron_levels_in_the_gap_eV": {"HSE06": ["0.19: filled, 87% on N, 13% on B", "4.88: empty, 80% on B, 20% on N", "5.22: empty, 76% on N, 24% on B"], "r²SCAN+rVV10 with spin–orbit coupling": ["0.15 (×2): filled", "3.21 (×2): empty", "4.06 (×2): empty"]}, "nearest_atoms": ["N 0.83 -1.55 0.00", "N -0.83 -1.55 0.00", "B -0.95 1.55 0.01", "B 0.95 1.55 0.01", "B 2.11 -0.71 0.00", "B -2.11 -0.71 0.00", "N 2.18 0.74 0.01", "N -2.18 0.74 0.01", "B 1.14 -2.96 -0.01", "B -1.14 -2.96 -0.01", "N -1.20 2.96 0.01", "N 1.20 2.96 0.01"]}, {"charge": -1, "method": "HSE06", "net_spin_μB": 1, "structure": "A site of B is empty, and around it N–N is 2.37 Å, against 2.50 Å in the perfect sheet. A site of N is empty, and around it B–B is 2.00 Å, against 2.50 Å in the perfect sheet. The two sites are 1.44 Å apart.", "largest_moments_μB": ["N 0.41", "N 0.41"], "one_electron_levels_in_the_gap_eV": {"HSE06": ["0.05 (×2): up, filled, 56% on N, 44% on B", "0.14: up, filled, 85% on N, 15% on B", "0.93 (×2): up, filled, 82% on N, 18% on B", "1.72: up, filled, 87% on N, 13% on B", "5.48: up, empty, 80% on B, 20% on N", "0.16: down, filled, 85% on N, 15% on B", "1.14: down, filled, 84% on N, 16% on B", "1.18: down, filled, 77% on N, 22% on B", "1.27: down, filled, 81% on N, 19% on B", "4.89: down, empty, 84% on N, 15% on B", "5.48: down, empty, 80% on B, 20% on N"], "r²SCAN+rVV10 with spin–orbit coupling": ["0.16 (×3): filled", "0.94 (×2): filled", "1.14 (×2): filled", "1.17: filled", "1.91: filled", "3.93: empty", "4.66 (×2): empty"]}, "charge_correction_eV": 0.91, "nearest_atoms": ["B -1.00 1.49 0.00", "B 1.00 1.49 0.02", "N 1.19 -1.52 -0.04", "N -1.19 -1.52 0.00", "N 2.29 0.74 0.01", "N -2.29 0.75 0.00", "B 2.33 -0.73 -0.02", "B -2.33 -0.73 0.01", "B 1.21 -2.90 -0.05", "B -1.21 -2.90 -0.01", "N -1.21 2.93 0.00", "N 1.21 2.93 0.03", "N 0.00 -3.68 -0.04", "B 0.00 3.68 0.02"], "next_states_found": [{"higher_by_eV": {"HSE06": 2.38}, "net_spin_μB": 1, "structure": "A site of B is empty, and around it N–N is 1.65 Å, against 2.50 Å in the perfect sheet. A site of N is empty, and around it B–B is 1.75 Å, against 2.50 Å in the perfect sheet. The two sites are 1.44 Å apart. Of the host's atoms, these have drawn together: B–B from 2.50 to 1.75 Å."}]}, {"charge": -2, "method": "HSE06", "net_spin_μB": 0, "structure": "A site of B is empty, and around it N–N is 2.83 Å, against 2.50 Å in the perfect sheet. A site of N is empty, and around it B–B is 2.01 Å, against 2.50 Å in the perfect sheet. The two sites are 1.44 Å apart. The sheet bends by 0.4 Å across the cell.", "one_electron_levels_in_the_gap_eV": {"HSE06": ["0.16: filled, 83% on N, 17% on B", "0.36: filled, 81% on N, 19% on B", "0.39: filled, 79% on N, 21% on B", "0.62: filled, 54% on B, 46% on N", "0.74: filled, 61% on N, 39% on B", "0.87: filled, 78% on N, 22% on B", "2.06: filled, 74% on N, 26% on B", "2.17: filled, 79% on N, 20% on B", "2.61: filled, 83% on N, 17% on B", "3.82: filled, 81% on N, 19% on B"], "r²SCAN+rVV10 with spin–orbit coupling": ["0.17 (×2): filled", "0.38 (×2): filled", "0.43 (×2): filled", "0.65 (×2): filled", "0.77 (×2): filled", "0.88 (×2): filled", "2.01 (×2): filled", "2.12 (×2): filled", "2.73 (×2): filled", "3.84 (×2): filled", "5.18 (×2): empty"]}, "charge_correction_eV": 3.64, "nearest_atoms": ["B -1.01 1.44 -0.05", "B 1.01 1.44 0.06", "N -1.24 -1.50 -0.67", "N 1.24 -1.50 0.68", "N -2.30 0.72 -0.14", "N 2.30 0.72 0.15", "B -2.34 -0.78 -0.33", "B 2.34 -0.78 0.34", "B -1.22 -2.83 -0.29", "B 1.22 -2.83 0.30", "N -1.21 2.90 -0.02", "N 1.21 2.90 0.01", "N 0.00 -3.60 0.01", "B 0.00 3.65 0.00"]}], "run_times": ["r²SCAN+rVV10 single point in our DFT code (50 atoms): 9 s on 4 vCPUs (AMD EPYC).", "r²SCAN+rVV10 rough relaxations of the search, up to eight in turn, in our DFT code, 19 runs (48 atoms): 44 to 840 s each on 4 vCPUs (AMD EPYC, Intel Xeon).", "relaxations with a learned potential, and not DFT (48 atoms): 11 s on one shared H100.", "relaxations with the learned potential PET-MAD, and not DFT (48 atoms): 86 s on 16 vCPUs (Intel Xeon).", "r²SCAN+rVV10 single point in our DFT code, 6 runs (160 to 162 atoms): 28 to 87 s each on 16 vCPUs (AMD EPYC, Intel Xeon).", "r²SCAN+rVV10 relaxation in our DFT code, 9 runs (160 atoms): 90 to 484 s each on 16 vCPUs (AMD EPYC).", "HSE06 single point in our DFT code (162 atoms): 16 s on one H200.", "HSE06 relaxation in our DFT code, 12 runs (160 atoms): 11 to 70 s each on one H200.", "HSE06 relaxation in our DFT code, 2 runs (160 atoms): 14 to 17 s each on one H100.", "HSE06 search for a lower electronic state in our DFT code, 4 runs (160 atoms): 24 to 31 s each on one H200.", "r²SCAN+rVV10 search for a lower electronic state in our DFT code, 4 runs (160 atoms): 104 to 184 s each on 16 vCPUs (AMD EPYC).", "screened hybrid single point in our DFT code (162 atoms): 33 s on one H200.", "screened hybrid single point with a search for a lower electronic state in our DFT code, 4 runs (160 atoms): 36 to 94 s each on one H200.", "rev-vdW-DF2 single point in our DFT code (162 atoms): 27 s on 16 vCPUs (AMD EPYC).", "rev-vdW-DF2 relaxation with a search for a lower electronic state in our DFT code, 4 runs (160 atoms): 92 to 511 s each on 16 vCPUs (AMD EPYC).", "r²SCAN+rVV10 spin–orbit single point in our DFT code (162 atoms): 14 s on one H200.", "r²SCAN+rVV10 spin–orbit single point with a search for a lower electronic state in our DFT code, 4 runs (160 atoms): 10 to 20 s each on one H200."]}